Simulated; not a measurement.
{"step": "CHN(C)CHCHN* → CHCHN* + CHNC*", "face": "CoSi₂(110)", "about": "Part of a network of reactions for the thermal atomic layer deposition of CoSi2 on itself. The slab was cut from the crystal at rev-vdW-DF2's lattice (a = 5.349 Å), and is 7.6 Å thick, with its lowest 60% of atoms held and Co and Si outermost. In rev-vdW-DF2 its surface energy is 16% above that of the lowest face that was tried, (111), at chemical potentials midway between those of the film's equilibria with its two neighbouring solids. In rev-vdW-DF2's tests of this slab with Cl, CO and an adatom, a finer k-mesh than the energies' moved an energy of adsorption by up to 0.03 eV (1.8%), a wider cell (where the site was the same) by 0.02 eV (1.3%), and more held layers by 0.03 eV (1.8%), where the percentages are of those energies' mean size.", "method": "Plane-wave PAW DFT in our DFT code. rev-vdW-DF2 made the structures and vibrations, from starts that learned potentials proposed, and r²SCAN+rVV10, optB88-vdW and RPBE are single points on those structures. optB88-vdW is close kin to rev-vdW-DF2, so their agreement shows little, and RPBE has no dispersion, so it binds large fragments too weakly. A star marks what is adsorbed. Each fragment is alone in its cell on a clean face, where a film that grows is crowded and rough. Energies are electronic, with no zero-point energy unless they say so. The slab is Co30Si60, with its lowest 54 atoms held, in a cell of 1.21 nm² by 25 Å, with a dipole correction. Its k-mesh is 2×2 shifted for structures and 3×3 shifted for energies, which are extrapolated from a Gaussian smearing of 0.2 eV. Each energy had a search for lower electronic states. rev-vdW-DF2's also tested for a magnet, and the other methods have spin only where it found one. Wavenumbers are with the slab held still, so by the reduced mass the stretch of a bond to one of its atoms is too low, by up to about half where that atom is much the lighter. Reactants and products are each at their lowest found, and apart, from runs that aren't among those timed here. Atoms count as bonded within 1.22 times the sum of their covalent radii plus 0.1 Å, and hollows of different stacking aren't told apart.", "search": "The learned potential PET-MAD began 18 scans and 40 guesses with the bonds half made, and refined the lowest, which it also tried at 24 other places. Another learned potential climbed from 32 copies of the lowest tops. A second search began from a low pose of CHN(C)CHCHN* that DFT had relaxed, and DFT also tried pulling that apart. DFT tried 4 of the lowest paths, and a lower one may exist. Moves between sites and conformers are taken to be faster than the step. One calculator jumped between all these structures, which is the likely cause of any warning on its trajectory's energy.", "known_errors": ["Against 15 barriers of small molecules on Ru, Rh, Ir and NiAl, derived from measurements (three are those of functionals that match molecular beams, one of them RPBE), the mean absolute error was 0.41 eV (46% of the mean size) in rev-vdW-DF2, 0.50 (55%) in r²SCAN+rVV10, 0.35 (39%) in optB88-vdW and 0.16 (18%) in RPBE. On average rev-vdW-DF2 put the 7 from the gas 0.56 eV (77%) too low, the 5 splittings on the surface 0.29 eV (31%) too low and the 3 recombinations 0.28 eV (22%) too high. In rev-vdW-DF2, 29 differences between them of over 0.2 eV (0.87 on average) were 58% off, and 86% had the right sign. So rev-vdW-DF2 missed our pass mark (0.2 eV and 25%, with differences under 50% off and 85% right in sign). RPBE met it. Trends between faces are barely tested. No measured case had a halogen, a precursor or a large ligand, or was on Mo or a silicide.", "A random 162 steps were searched again on PET-MAD alone, about three times as hard and from another seed. In rev-vdW-DF2 its top was over 0.1 eV lower (about 14% of a typical barrier) in 24, and that much higher in 11. Only 10 of the lower ones were converged saddles that lead to the products, and those were at most 0.5 eV lower.", "As a test of the program alone, VASP made r²SCAN+rVV10 single points on the same structures for 1099 steps of smaller fragments without spin. Its barriers differed from our DFT code's by a mean 0.004 eV (0.6% of their mean size), and by at most 0.03."], "outcome": "The top is a saddle that was converged on DFT's forces, with a negative curvature along its mode. DFT relaxations from its two sides gave the structures before and after it. Those could stop at 0.05 eV/Å, so either may be a shelf and no true minimum.", "top_above_the_reactants_eV": {"rev-vdW-DF2": 0.71, "r²SCAN+rVV10": 0.76, "optB88-vdW": 0.74, "RPBE": 0.47, "range": "0.29 eV, 43% of their mean size (0.05 eV without RPBE)"}, "reaction_energy_eV": {"rev-vdW-DF2": -0.4, "r²SCAN+rVV10": -0.54, "optB88-vdW": -0.31, "RPBE": -0.68, "range": "0.37 eV, 77% of their mean size (0.23 eV without RPBE)", "signs": "agree"}, "rates": {"about": "By transition-state theory, at kT/h over the highest in free energy of the top and the two sides, with no tunnelling, diffusion or count of equivalent paths. Where two fragments meet, a constant is per site, and is to be multiplied by both coverages. The adsorbate's atoms vibrate harmonically on a rigid slab, with imaginary modes and those under 50 cm⁻¹ raised to that, which understates the entropy of what is loosely bound.", "°C": [200, 300, 400], "forward": {"rev-vdW-DF2_zero_point_change_to_the_top_eV": -0.08, "rev-vdW-DF2_prefactor_over_the_top_at_300_°C_per_s": "1.4e+13", "log10_rate_constant_per_s": {"rev-vdW-DF2": [6.3, 7.6, 8.5], "r²SCAN+rVV10": [5.7, 7.1, 8.1], "optB88-vdW": [6.0, 7.3, 8.2], "RPBE": [8.9, 9.7, 10.3], "range": [3.2, 2.6, 2.2], "range_without_RPBE": [0.6, 0.5, 0.4]}}, "backward": {"rev-vdW-DF2_zero_point_change_to_the_top_eV": 0.01, "rev-vdW-DF2_prefactor_over_the_top_at_300_°C_per_s": "2.2e+12", "log10_rate_constant_per_s": {"rev-vdW-DF2": [0.4, 2.5, 4.0], "r²SCAN+rVV10": [-1.6, 0.8, 2.5], "optB88-vdW": [1.1, 3.0, 4.4], "RPBE": [0.1, 2.2, 3.7], "range": [2.7, 2.2, 1.9], "range_without_RPBE": [2.7, 2.2, 1.9]}}}, "in_rev-vdW-DF2": {"apart": {"CHN(C)CHCHN*": "C to 1 Co and 2 Si; C to 1 Co and 1 Si; C to 1 Co (×2); N to 1 Co and 2 Si", "CHCHN*": "C to 1 Co and 1 Si; N to 2 Si", "CHNC*": "C to 1 Co and 1 Si (×2)"}, "along_the_path": {"before": {"eV_against_the_top_on_the_structures_mesh": -0.42, "parting_N2–C5_Å": 1.51, "bonded": "C to 1 Co and 1 Si (×2); C to 1 Si; N to 1 Co and 1 Si"}, "top": {"eV_against_the_top_on_the_structures_mesh": 0.0, "parting_N2–C5_Å": 2.09, "bonded": "C to 1 Co and 1 Si (×2); C to 1 Si; N to 1 Co and 1 Si"}, "after": {"eV_against_the_top_on_the_structures_mesh": -0.83, "parting_N2–C5_Å": 3.46, "bonded": "C to 1 Co and 2 Si; C to 1 Co and 1 Si (×2); N to 1 Co and 1 Si"}}, "at_the_top": {"bonds_to_the_slab_Å": {"C1–Co(s)": [1.9], "C1–Si(s)": [1.96], "C3–Si(s)": [1.88], "C3–Co(s)": [2.06], "C5–Si(s)": [1.89], "N9–Si(s)": [1.75], "N9–Co(s)": [1.94]}, "own_bonds_Å": {"C1–N2": 1.27, "N2–C3": 1.42, "C3–H4": 1.1, "C5–H6": 1.1, "C5–C7": 1.43, "C7–H8": 1.1, "C7–N9": 1.31}, "bader_charge_e": -3.04, "bader_charges_e": {"C1": -0.08, "N2": -1.12, "C3": -0.45, "H4": 0.06, "C5": -0.61, "H6": 0.05, "C7": 0.6, "H8": 0.05, "N9": -1.54}, "work_function_eV": {"clean": 5.09, "with_it": 4.67}, "d_band_centre_of_the_bonded_atoms_when_clean_eV": -1.17, "largest_move_of_a_slab_atom_Å": 0.32, "wavenumbers_cm-1": "272i 214 255 284 320 363 380 385 483 510 543 555 614 662 724 828 894 946 1033 1166 1193 1302 1444 1488 2979 2994 3041", "structure_Å": "C1 0.00 0.00 1.01; N2 0.98 0.66 1.46; C3 2.38 0.42 1.33; H4 2.93 0.54 2.27; C5 0.91 2.73 1.75; H6 1.64 2.77 2.57; C7 -0.41 3.22 2.03; H8 -0.60 3.83 2.93; N9 -1.39 2.98 1.19; Co(s) -1.60 -0.17 0.00; Si(s) 0.26 -1.65 -0.01; Co(s) 3.44 1.58 0.00; Si(s) 2.95 -0.80 0.02; Si(s) 1.61 3.01 0.02; Co(s) -2.94 3.45 0.14; Si(s) -1.15 1.95 -0.20"}}, "notes_on_the_results": {"doubts": ["CHN(C)CHCHN* moves an atom of the slab by 0.82 Å, so it doesn't simply lie on the face as that was cut."]}, "run_times": ["a search for a fragment's poses with the learned potential PET-MAD (99 atoms): 788 s on 16 vCPUs (Intel Xeon).", "a search for a step's saddles with the learned potential PET-MAD, 2 runs (99 atoms): 707 to 1,232 s each on 16 vCPUs (Intel Xeon).", "rev-vdW-DF2 search for a saddle and its ends in our DFT code, with the learned potential PET-MAD choosing the steps, 4 runs (99 atoms): 474 to 1,596 s each on 16 vCPUs (AMD EPYC, Intel Xeon).", "rev-vdW-DF2 relaxation of a slab in our DFT code (90 atoms): 25 s on 16 vCPUs (AMD EPYC).", "rev-vdW-DF2 single point on a slab in our DFT code, with a search for lower electronic states, 3 runs (90 to 99 atoms): 59 to 877 s each on 16 vCPUs (AMD EPYC, Intel Xeon).", "r²SCAN+rVV10 single point on a slab in our DFT code, with a search for lower electronic states, 2 runs (90 to 99 atoms): 132 to 189 s each on 16 vCPUs (AMD EPYC).", "optB88-vdW single point on a slab in our DFT code, with a search for lower electronic states, 2 runs (90 to 99 atoms): 62 to 154 s each on 16 vCPUs (AMD EPYC, Intel Xeon).", "RPBE single point on a slab in our DFT code, with a search for lower electronic states, 2 runs (90 to 99 atoms): 38 to 93 s each on 16 vCPUs (AMD EPYC, Intel Xeon).", "searches for saddles and their ends with a learned potential, and not DFT (99 atoms): 14 s on one shared H100.", "rev-vdW-DF2 force constants of an adsorbate by finite differences in our DFT code, 2 runs (99 atoms): 969 to 1,458 s each on 16 vCPUs (Intel Xeon)."]}